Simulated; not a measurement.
{"formula": "LuIrZn4", "space_group": "F-43m", "property": "Mössbauer parameters", "of": {"nucleus": "193Ir"}, "method": {"name": "r²SCAN", "program": "dft", "known_error": "In our tests its isomer shifts missed 7 measured ones by 0.12 mm/s on average, of a range of 2.5, but none was in an alloy."}, "notes": ["The parameters are for atoms at rest. They are calculated with harder PAW data than usual. Velocities are for the γ ray of 73 keV.", "The isomer shift is against Ir metal, from the density at the nucleus by a straight line that is fitted to the measured shifts of 7 sites. So few sites make the known error itself unsure, and five of them are complex ions, which we calculated in salts of our own choice.", "The values leave out spin–orbit coupling.", "The remaining notes are on the crystal's structure and ground state.", "In an intermetallic compound, boride, carbide or silicide of a transition metal, the gap in r²SCAN can be too wide as well as too narrow."], "structure": {"cell": {"a": 7.078}, "sites": [["Lu", "4a", 0, 0, 0], ["Ir", "4c", 0.25, 0.25, 0.25], ["Zn", "16e", 0.6241, 0.6241, 0.6241]], "relaxed_in": "r²SCAN", "starting_structure": "a calculated one from the Alexandria database"}, "values": {"sites": {"Ir": {"isomer_shift_mm_per_s": -1.25, "quadrupole_splitting_mm_per_s": 0}}}, "ground_state": {"method": "r²SCAN", "program": "dft", "energy_above_hull_meV_per_atom": 0, "magnetic_order": "none"}, "notes_on_the_results": {"notes": ["By Löwdin's projections, Ir's d orbitals hold 8.33 electrons. These counts move charge from anions to cations, so they compare only between sites with like neighbours, and to about 0.03 electron."]}, "run_times": {"this_property": ["r²SCAN single point with electric field gradients (6 atoms, 432 k-points, 800 eV cutoff): 26 s on 4 vCPUs (Intel Xeon).", "r²SCAN single point (6 atoms, 432 k-points): 9 s on 4 vCPUs (Intel Xeon).", "Together these used 2.3 vCPU-minutes."]}}